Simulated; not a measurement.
{"formula": "VNi14Ga", "space_group": "P4/mmm", "property": "orbital make-up of the electronic states", "method": {"name": "r²SCAN, with Löwdin's projections of the states", "program": "our DFT code", "known_error": "In our tests on 61 crystals, our DFT code and VASP agreed within 0.05 eV on a centre and 1 point on a share nine times in ten, but another choice of orbitals often changes a share by 10 to 60% of itself, and typically moves a centre by 0.1 eV, or by 0.3 for an early metal's d and 0.7 for a metal's p."}, "notes": ["Our DFT code projects the states on free atoms' orbitals, made orthogonal by Löwdin's method, and our own script averages over energy, so counts and shares are approximate.", "A shell's centre is the mean energy of the middle 80% of its filled states, over all its element's atoms, and its marks are the means around their 10% and 90% points. Its count includes its share of the bonds, so a formally empty shell has one too.", "Energies are from the Fermi level, and states are counted down to −12 eV, or −17 for V 3d, Ga 4s and Ga 4p. A shell may have gaps between its marks, so its centre is a mean and needn't be a level. Weight in a distant band can pull a mark far out, and the centre too.", "Densities of states are of both spins, and are converged to about 5%, except beside narrow peaks and in dips. Those at the Fermi level are averaged over about 0.1 eV, so beside a steep edge they take in its tail.", "The rest of the states lies in shells that aren't named, such as most elements' outer s, or in no orbital, as between the atoms. Most metals' empty p shells aren't projected on, so their neighbours' counts and shares take in part of that weight.", "The remaining notes are on the crystal's structure and ground state.", "r²SCAN can give a metal moments that are too large, or that the real one lacks, and can choose the wrong order."], "structure": {"cell": {"a": 4.962, "c": 6.991}, "sites": [["V", "1a", 0, 0, 0], ["Ni", "1b", 0, 0, 0.5], ["Ni", "1d", 0.5, 0.5, 0.5], ["Ni", "2e", 0, 0.5, 0.5], ["Ni", "2f", 0, 0.5, 0], ["Ni", "8r", 0.2484, 0.2484, 0.2528], ["Ga", "1c", 0.5, 0.5, 0]], "relaxed_in": "r²SCAN", "starting_structure": "a calculated one from the Alexandria database"}, "values": {"filled_shells": {"V 3d": {"electrons_per_atom": 3.9, "centre_eV": -2.68, "lower_mark_eV": -4.8, "upper_mark_eV": -0.5}, "Ni 3d": {"electrons_per_atom": 8.8, "centre_eV": -2.28, "lower_mark_eV": -4.2, "upper_mark_eV": -0.7}, "Ga 4s": {"electrons_per_atom": 1.3, "centre_eV": -8.07, "lower_mark_eV": -9.9, "upper_mark_eV": -3.4}, "Ga 4p": {"electrons_per_atom": 2.7, "centre_eV": -4.56, "lower_mark_eV": -7.0, "upper_mark_eV": -1.7}}, "states_at_the_fermi_level_per_eV_per_atom": 1.07, "mean_states_per_eV_per_atom_in_ranges_from_the_fermi_level": {"−1.5 to 0 eV": 1.69, "−0.3 to 0 eV": 0.99, "0 to 0.3 eV": 1.06, "0 to 1.5 eV": 0.74}, "shares_at_the_fermi_level_percent": {"Ni 3d": 88, "V 3d": 5, "Ga 4p": 1, "the rest": 6}, "states_at_the_fermi_level_per_eV_per_atom_of_its_element": {"V 3d": 0.85, "Ni 3d": 1.08, "Ga 4s": 0.027, "Ga 4p": 0.22}}, "ground_state": {"method": "r²SCAN", "program": "our DFT code", "energy_above_hull_meV_per_atom": 40, "magnetic_order": "ferrimagnetic"}, "notes_on_the_results": {"notes": ["Within 1.5 eV of the Fermi level the density of states, per eV and atom and averaged over about 0.1 eV, is highest (2.64) at −1.10 eV. Within 1.5 eV of the Fermi level it is lowest (0.36) at the upper end of that range."]}, "run_times": {"this_property": ["Our DFT code, r²SCAN single point with density of states (16 atoms, 245 k-points, 1,690-point k-mesh for the density of states, spin-polarised): 2.8 min on 16 vCPUs (Intel Xeon)."]}}